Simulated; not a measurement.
{"formula": "Hf2TiZnN", "space_group": "P4/mmm", "property": "plasma frequency and Fermi velocity", "method": {"name": "r²SCAN", "program": "The DFT code and BoltzTraP2 26.3.1", "known_error": "In our tests on 28 metals, its plasma frequencies missed the measured ones by 13% in the median and were mostly too high, most of all in the magnets Fe and FeSn, at 1.7 and 2.6 times the measured."}, "notes": ["BoltzTraP2 interpolated the bands from 135 irreducible k-points. The sums over the Fermi surface are at 300 K, without spin–orbit coupling. The plasma frequency is Drude's, unscreened. All electrons are taken to have one mean free path λ, which isn't calculated. Correlations that make electrons heavier are left out.", "These are the figures of the magnetic order that is given, and can change much with that order.", "The remaining notes are on the crystal's structure and ground state.", "r²SCAN can give a metal moments that are too large, or that the real one lacks, and can choose the wrong order."], "structure": {"cell": {"a": 4.408, "c": 4.037}, "sites": [["Hf", "2e", 0, 0.5, 0.5], ["Ti", "1a", 0, 0, 0], ["Zn", "1c", 0.5, 0.5, 0], ["N", "1b", 0, 0, 0.5]], "relaxed_in": "r²SCAN", "starting_structure": "a calculated one from the Alexandria database"}, "values": {"plasma_frequency_eV": 3.19, "rms_fermi_velocity_1e5_m_per_s": 3.56, "resistivity_times_mean_free_path_1e-16_ohm_m2": 18.3, "lowest_plasma_frequency_eV": 3.05, "highest_plasma_frequency_eV": 3.27, "resistivity_times_mean_free_path_along_best_axis_1e-16_ohm_m2": 17.6, "resistivity_times_mean_free_path_along_worst_axis_1e-16_ohm_m2": 18.6}, "ground_state": {"method": "r²SCAN", "program": "dft", "energy_above_hull_meV_per_atom": 102, "magnetic_order": "antiferromagnetic"}, "notes_on_the_results": {"notes": ["The plasma frequency is 3.27 eV in the ab plane and 3.05 along c, with a root mean square of 3.19. On their own k-mesh, these sums have 0.48 states per eV and atom at the Fermi level.", "The resistivity times λ is 18.6 × 10⁻¹⁶ Ω m² in the ab plane and 17.6 along c, with a harmonic mean of 18.3."]}, "run_times": {"this_property": ["r²SCAN single point with band energies, 3 runs (10 atoms, 576 k-points, spin-polarised): from 10 s (bands at 60 k-points) to 20 s (bands at 320 k-points) on 16 vCPUs (AMD EPYC), summing to 46 s.", "BoltzTraP2, band interpolation and Boltzmann transport, 2 runs (10 atoms, 12 bands): 5 s (135 irreducible k-points) and 6 s (60 irreducible k-points) on 4 vCPUs (AMD EPYC).", "Together these used 13 vCPU-minutes."]}}